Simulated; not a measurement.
{"material": "amorphous In₂Si₂O₇ on GaN", "family": "amorphous insulators on GaN and silicon carbide", "design": {"channel": "GaN", "host": "In", "guest": "Si", "share": 0.5, "nitrogen": 0}, "what": "one cell of amorphous In₂Si₂O₇", "formula": "In22O77Si22", "method": "Quenched from the melt with the learned potential PET-MAD, which also gave the vibrations, and relaxed with its cell in r²SCAN (our DFT code). The gap with vibrations is from one snapshot, so its difference from the gap at rest is noisy. A gap is at Γ. It passes over one filled level for every 20 anions, and up to as many empty ones that are spread over fewer than ten atoms. The optical permittivity is from r²SCAN in VASP.", "check_against_measurements": {"summary": "Barriers for holes were compared with 18 photoemission values from three groups, mostly of simple oxides on GaN. A change of insulator within one group's values was 0.63 eV off, against 1.03 eV for predicting no change, but among the metal oxides alone it was hardly better than predicting no change. Barriers for electrons failed the same check (1.6 eV off, no better than no change), and oxynitrides, the interface's own dipole and the other properties are unchecked.", "properties": {"barrier for holes": {"bar": "missed, with an error in a change of 0.63 eV, where 0.5 was allowed and predicting no change gives 1.03", "least_change_taken_as_resolved": "0.65 eV"}}, "failed": {"barrier for electrons": "an error in a change of 1.63 eV, against a bar of 0.50 and 1.60 for predicting no change"}}, "known_limit": "Against 12 measured cases on GaN and SiC, ten of this method's conduction edges were within about 0.8 eV, as often high as low. MgO's was about 3 eV too low, and that of an oxide of Al and Ti 1.5 eV too high. So a change in the barrier for electrons between insulators was no better than predicting none.", "caveats": ["By our own rule, a cell is partly crystallised if its cations' strongest Bragg peak is over half a perfect crystal's. Glassy ones have 0.15 to 0.4 of it, and some lie between.", "The hybrid's gaps of these glasses can miss those of real films by about 2 eV either way. Silica's is 9.9 eV against a measured 8.9 (Afanas'ev and Stesmans, 2000), and MgO's barriers on GaN are 2.3 eV for holes and 0.1 for electrons, against a measured 1.2 and 2.8 (Supardan and colleagues, 2019)."], "quench_ps": 14.1, "partly_crystallised": false, "density_g_cm3": 4.134, "optical_permittivity_zz": 2.875, "gap_ev": {"r2scan": 2.577, "hse06": 3.683, "dielectric_dependent_pbe0": 5.391, "dielectric_dependent_pbe0_with_vibrations": 5.124}, "cations": {"In": {"anions_around": 5.182, "median_bond_angstrom": 2.156}, "Si": {"anions_around": 4.0, "median_bond_angstrom": 1.627}}, "largest_force_left_ev_angstrom": 0.034, "structure_from_learned_potential": {"lattice_angstrom": [[12.073, 0.0, 0.0], [0.0, 12.073, 0.0], [0.0, 0.0, 12.073]], "sites_fractional": [["O", 0.4961, 0.6, 0.7945], ["O", 0.2544, 0.2713, 0.8121], ["O", 0.1078, 0.5113, 0.873], ["O", 0.9899, 0.6123, 0.716], ["In", 0.9292, 0.517, 0.8824], ["O", 0.8174, 0.8624, 0.8779], ["In", 0.3803, 0.0373, 0.5689], ["O", 0.9571, 0.9253, 0.4623], ["In", 0.2335, 0.4023, 0.9357], ["O", 0.174, 0.4355, 0.5904], ["O", 0.9906, 0.6622, 0.2507], ["O", 0.9914, 0.4723, 0.4736], ["Si", 0.5971, 0.8554, 0.5743], ["O", 0.5941, 0.309, 0.0475], ["In", 0.1124, 0.3221, 0.1986], ["O", 0.4708, 0.3966, 0.6952], ["In", 0.905, 0.0109, 0.848], ["In", 0.573, 0.8153, 0.1498], ["In", 0.2986, 0.3243, 0.6552], ["In", 0.5072, 0.4373, 0.5306], ["Si", 0.7438, 0.7644, 0.9397], ["O", 0.4513, 0.9999, 0.9199], ["Si", 0.1147, 0.1353, 0.5439], ["Si", 0.4611, 0.6123, 0.2971], ["O", 0.7197, 0.7839, 0.0706], ["In", 0.142, 0.6552, 0.9827], ["Si", 0.4793, 0.0502, 0.2858], ["O", 0.5996, 0.1065, 0.2999], ["In", 0.2842, 0.233, 0.3903], ["O", 0.8485, 0.3853, 0.9745], ["O", 0.5075, 0.2065, 0.8735], ["Si", 0.4915, 0.2981, 0.9681], ["O", 0.7626, 0.5784, 0.4421], ["O", 0.0866, 0.9984, 0.8791], ["O", 0.6153, 0.3242, 0.4487], ["O", 0.8906, 0.0797, 0.0151], ["Si", 0.2189, 0.815, 0.6329], ["In", 0.1591, 0.5664, 0.708], ["O", 0.6483, 0.1617, 0.5938], ["O", 0.6269, 0.4829, 0.1933], ["O", 0.4138, 0.7952, 0.8456], ["O", 0.5495, 0.7881, 0.6803], ["Si", 0.295, 0.5524, 0.1168], ["Si", 0.3953, 0.8804, 0.9478], ["O", 0.4122, 0.2893, 0.2619], ["O", 0.2596, 0.6925, 0.657], ["O", 0.7161, 0.2765, 0.2312], ["O", 0.5733, 0.6891, 0.2674], ["O", 0.1196, 0.274, 0.9975], ["O", 0.2406, 0.4287, 0.12], ["O", 0.4232, 0.0947, 0.1713], ["In", 0.1457, 0.1587, 0.8639], ["Si", 0.5212, 0.7315, 0.798], ["O", 0.9756, 0.1823, 0.8331], ["O", 0.8019, 0.0703, 0.2187], ["O", 0.9888, 0.6014, 0.0344], ["O", 0.899, 0.413, 0.7466], ["O", 0.0401, 0.2344, 0.5865], ["O", 0.221, 0.8937, 0.7433], ["O", 0.1963, 0.8493, 0.3306], ["Si", 0.7098, 0.2479, 0.5071], ["Si", 0.1227, 0.4543, 0.4619], ["O", 0.2999, 0.5747, 0.9829], ["O", 0.4987, 0.9181, 0.5086], ["Si", 0.6933, 0.641, 0.54], ["O", 0.4548, 0.4158, 0.9117], ["In", 0.947, 0.2514, 0.9938], ["O", 0.407, 0.0895, 0.7223], ["O", 0.7966, 0.3247, 0.5726], ["O", 0.3902, 0.075, 0.389], ["O", 0.6134, 0.0446, 0.7815], ["O", 0.8135, 0.0983, 0.7201], ["O", 0.1533, 0.3488, 0.3775], ["O", 0.9685, 0.2066, 0.1649], ["O", 0.5924, 0.5701, 0.5838], ["O", 0.0921, 0.8081, 0.5857], ["In", 0.5632, 0.3575, 0.2831], ["Si", 0.6921, 0.0629, 0.6748], ["In", 0.9054, 0.2519, 0.6881], ["Si", 0.3602, 0.2139, 0.1621], ["O", 0.3772, 0.262, 0.0377], ["O", 0.8236, 0.5554, 0.1568], ["O", 0.9296, 0.8993, 0.6926], ["In", 0.8869, 0.7445, 0.7494], ["Si", 0.7259, 0.1554, 0.2877], ["O", 0.657, 0.7641, 0.4962], ["In", 0.7211, 0.5942, 0.2826], ["O", 0.0809, 0.0251, 0.6132], ["O", 0.3023, 0.4824, 0.7773], ["In", 0.7349, 0.3981, 0.0968], ["O", 0.2611, 0.8971, 0.9574], ["O", 0.1277, 0.1116, 0.411], ["O", 0.3722, 0.691, 0.3555], ["In", 0.069, 0.9646, 0.3394], ["Si", 0.9191, 0.0793, 0.1497], ["O", 0.41, 0.5646, 0.1816], ["In", 0.1479, 0.6851, 0.3116], ["O", 0.0905, 0.7787, 0.8806], ["O", 0.7703, 0.1712, 0.4136], ["Si", 0.0083, 0.9146, 0.5836], ["O", 0.4367, 0.8282, 0.0608], ["O", 0.001, 0.4432, 0.188], ["O", 0.6227, 0.7561, 0.8812], ["O", 0.8144, 0.6565, 0.8913], ["Si", 0.1648, 0.8884, 0.8643], ["O", 0.2478, 0.1627, 0.5717], ["O", 0.4986, 0.5065, 0.3697], ["O", 0.7887, 0.6491, 0.6367], ["In", 0.3652, 0.8533, 0.3891], ["O", 0.6908, 0.9451, 0.6104], ["Si", 0.4365, 0.4814, 0.7938], ["In", 0.889, 0.5036, 0.5996], ["O", 0.2074, 0.6499, 0.1521], ["O", 0.0024, 0.985, 0.1885], ["O", 0.2348, 0.1991, 0.2093], ["Si", 0.4923, 0.0841, 0.8235], ["O", 0.4915, 0.9161, 0.2756], ["O", 0.2896, 0.89, 0.5443], ["O", 0.1847, 0.5627, 0.4157], ["O", 0.3783, 0.3249, 0.5035], ["Si", 0.9593, 0.5667, 0.1632]]}, "structure_after_r2scan": {"lattice_angstrom": [[12.302, -0.239, 0.072], [-0.239, 11.987, 0.004], [0.072, 0.004, 11.925]], "sites_fractional": [["O", 0.4914, 0.6075, 0.7941], ["O", 0.2553, 0.2647, 0.8152], ["O", 0.1099, 0.5013, 0.878], ["O", 0.9879, 0.6064, 0.7278], ["In", 0.9326, 0.5107, 0.8852], ["O", 0.8176, 0.8513, 0.8943], ["In", 0.3765, 0.0383, 0.5659], ["O", 0.9582, 0.9113, 0.469], ["In", 0.2354, 0.398, 0.9367], ["O", 0.1728, 0.4223, 0.5971], ["O", 0.9952, 0.6514, 0.2513], ["O", 0.9948, 0.4633, 0.4789], ["Si", 0.5994, 0.8589, 0.5751], ["O", 0.5878, 0.3133, 0.0504], ["In", 0.1177, 0.3133, 0.1988], ["O", 0.4732, 0.4031, 0.6969], ["In", 0.9028, 0.0046, 0.8543], ["In", 0.5619, 0.8172, 0.1448], ["In", 0.3071, 0.316, 0.6573], ["In", 0.5125, 0.4431, 0.5308], ["Si", 0.7425, 0.7485, 0.95], ["O", 0.4038, 0.0262, 0.8808], ["Si", 0.1098, 0.131, 0.5392], ["Si", 0.46, 0.6149, 0.2968], ["O", 0.7153, 0.7539, 0.0876], ["In", 0.1447, 0.6504, 0.9844], ["Si", 0.4754, 0.0486, 0.2854], ["O", 0.5968, 0.1008, 0.3001], ["In", 0.2873, 0.2366, 0.3906], ["O", 0.8505, 0.3745, 0.9739], ["O", 0.5135, 0.2216, 0.8667], ["Si", 0.4893, 0.3049, 0.968], ["O", 0.7592, 0.6031, 0.4052], ["O", 0.0884, 0.9905, 0.8941], ["O", 0.6183, 0.331, 0.4494], ["O", 0.8884, 0.0756, 0.0199], ["Si", 0.2136, 0.8155, 0.6426], ["In", 0.157, 0.557, 0.7107], ["O", 0.6519, 0.1737, 0.6015], ["O", 0.6285, 0.4934, 0.1799], ["O", 0.4236, 0.8076, 0.8437], ["O", 0.5712, 0.7895, 0.6891], ["Si", 0.2985, 0.5528, 0.1149], ["Si", 0.3936, 0.9014, 0.9351], ["O", 0.4191, 0.2913, 0.261], ["O", 0.253, 0.6934, 0.6663], ["O", 0.7118, 0.2773, 0.229], ["O", 0.5675, 0.6985, 0.2662], ["O", 0.1216, 0.2671, 0.0027], ["O", 0.2517, 0.4241, 0.1195], ["O", 0.4233, 0.0949, 0.1709], ["In", 0.1453, 0.1511, 0.8691], ["Si", 0.5267, 0.7374, 0.8051], ["O", 0.9807, 0.1735, 0.833], ["O", 0.7958, 0.0714, 0.2211], ["O", 0.9869, 0.6072, 0.031], ["O", 0.9056, 0.4036, 0.7493], ["O", 0.0297, 0.2252, 0.5756], ["O", 0.2236, 0.8989, 0.7515], ["O", 0.1938, 0.8421, 0.332], ["Si", 0.7102, 0.257, 0.5076], ["Si", 0.1234, 0.4464, 0.4691], ["O", 0.3004, 0.5801, 0.9805], ["O", 0.4923, 0.9116, 0.5203], ["Si", 0.706, 0.6493, 0.519], ["O", 0.4513, 0.4231, 0.9159], ["In", 0.9512, 0.2483, 0.9974], ["O", 0.4179, 0.1408, 0.6908], ["O", 0.8017, 0.3311, 0.5717], ["O", 0.3897, 0.0757, 0.3902], ["O", 0.5916, 0.0451, 0.7733], ["O", 0.8022, 0.099, 0.7365], ["O", 0.1554, 0.3463, 0.378], ["O", 0.972, 0.2007, 0.1711], ["O", 0.6148, 0.5691, 0.5759], ["O", 0.0873, 0.805, 0.6027], ["In", 0.5683, 0.3684, 0.2806], ["Si", 0.6857, 0.0693, 0.6784], ["In", 0.9057, 0.2444, 0.688], ["Si", 0.3645, 0.2137, 0.1628], ["O", 0.3775, 0.2576, 0.0345], ["O", 0.8349, 0.5331, 0.1595], ["O", 0.9248, 0.8971, 0.7016], ["In", 0.8839, 0.7355, 0.7521], ["Si", 0.7203, 0.1563, 0.2879], ["O", 0.66, 0.7733, 0.4936], ["In", 0.7237, 0.625, 0.2425], ["O", 0.0799, 0.0228, 0.6185], ["O", 0.3027, 0.4792, 0.7768], ["In", 0.7343, 0.3953, 0.0932], ["O", 0.2636, 0.8825, 0.9656], ["O", 0.1226, 0.1018, 0.4066], ["O", 0.3701, 0.6857, 0.3594], ["In", 0.066, 0.951, 0.3395], ["Si", 0.9147, 0.0746, 0.1564], ["O", 0.4131, 0.5746, 0.1753], ["In", 0.1477, 0.674, 0.3161], ["O", 0.0917, 0.7719, 0.8822], ["O", 0.764, 0.1766, 0.414], ["Si", 0.0068, 0.9097, 0.5918], ["O", 0.4683, 0.8935, 0.0417], ["O", 0.0209, 0.4389, 0.1651], ["O", 0.6195, 0.7507, 0.9], ["O", 0.8039, 0.642, 0.8919], ["Si", 0.1656, 0.8843, 0.874], ["O", 0.2405, 0.1641, 0.5649], ["O", 0.4952, 0.5078, 0.3665], ["O", 0.8076, 0.6527, 0.6113], ["In", 0.3586, 0.8477, 0.3943], ["O", 0.6895, 0.9572, 0.6044], ["Si", 0.4339, 0.4858, 0.7951], ["In", 0.8894, 0.4973, 0.6022], ["O", 0.2101, 0.6436, 0.1553], ["O", 0.9875, 0.9751, 0.195], ["O", 0.2411, 0.1975, 0.2131], ["Si", 0.4809, 0.1084, 0.8035], ["O", 0.4787, 0.9131, 0.2764], ["O", 0.2818, 0.8905, 0.5476], ["O", 0.1851, 0.5616, 0.4305], ["O", 0.3805, 0.3314, 0.502], ["Si", 0.966, 0.5573, 0.1595]]}, "run_times": ["r²SCAN and HSE06 on the channel's crystal in our DFT code (4 atoms): 11 s on 16 vCPUs (Intel Xeon).", "melt, quench and vibrations of the glass with PET-MAD, 6 runs (121 atoms): 1,505 to 3,036 s each on 4 vCPUs (AMD EPYC, Intel Xeon).", "r²SCAN relaxation of the glass in our DFT code, 6 runs (121 atoms): 483 to 802 s each on 16 vCPUs (AMD EPYC, Intel Xeon).", "levels of the glass in our DFT code, once with HSE06 and twice with dielectric-dependent PBE0, 6 runs (121 atoms): 249 to 633 s each on 16 vCPUs (AMD EPYC, Intel Xeon).", "melt and quench of the insulator on the channel with PET-MAD, 10 runs (298 atoms): 911 to 1,715 s each on 16 vCPUs (AMD EPYC, Intel Xeon).", "r²SCAN relaxation of the stack in our DFT code, 10 runs (388 atoms): 369 to 1,154 s each on 16 vCPUs (AMD EPYC, Intel Xeon)."]}